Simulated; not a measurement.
{"material": "amorphous SiO₂/largely crystalline HfO₂ with an oxide layer of 50% Gd and 50% Ge", "family": "dipole layers between amorphous silica and largely crystalline hafnia", "design": {"dopant": "Ge", "codopant": "Gd", "share": 50}, "added_cations_1e14_per_cm2": {"Gd": 3.63, "Ge": 3.63}, "method": "Learned potentials made this structure. NEP89 quenched the two films, and PET-MAD relaxed them, and then, with every mass set to 25 u, melted the middle of the stack at 5000 K, held it at 3200 K for 4.5 ps, cooled it to 1400 K in 9 ps and then to 100 K, and relaxed it. r²SCAN in VASP at 420 eV (PAW, Γ point, dipole correction) then relaxed it for up to 12 steps, towards 0.12 eV/Å. Atoms tagged 0 stayed where the potentials put them, and those tagged 2 moved as one body. A threshold shift is the vacuum step of a blank, which is the same stack with a layer of HfO₂, less this stack's. The learned potential is poor for open 4f shells, so it melted Y in place of Gd, and only the DFT relaxation tells the two apart. There Gd is trivalent, with its 4f electrons held in the core, so their levels are left out of the gap. Our DFT code has no PAW file of Eu, Gd or Yb with 4f in the core, so VASP calculated these cells. The undoped ones are our DFT code's.", "check_against_measurements": "This method missed its check: for six elements, differences between mean shifts were 0.32 V off, where 0.25 was allowed and predicting no change gives 0.44. That supports a large change's direction, and not its size. The other quantities are unchecked. Measured with Gd alone, in other stacks: about −0.35 V from a cap of unknown dose, though +0.11 V without the gate's silicon overlayer (Caraveo-Frescas et al., Applied Physics Letters, 2012). No measured shift was compared for Ge.", "limits": "There is no silicon channel, gate metal or fixed charge, and the layer was put at the interface by hand. The potentials have no explicit long-range electrostatics. PET-MAD's energies favour large dipoles more than r²SCAN's do, so it probably exaggerates differences between layers. The slab's free faces can set its gap. The melt's height is fixed by an assumed volume for each oxide, which the added thickness mostly repeats.", "note": "This is one small glass. Its step scatters from glass to glass by 0.6 to 1.2 V, depending on the layer, so only the mean of many is a prediction. A state's shares are of its weight inside VASP's PAW spheres, and another division would give other shares.", "zero_of_the_shifts": "The blank only adds HfO₂ to HfO₂, which should shift nothing, yet its vacuum step lies 0.26 ± 0.05 V from that of the stack with no layer, for an unknown cause. So the zero of these shifts is unsure by about that much, and those from the blank were mostly more negative than the measured ones.", "threshold_shift_of_all_cells_V": {"mean": -0.28, "standard_error": 0.069, "cells": 125, "mean_from_the_stack_with_no_layer": -0.024}, "r2SCAN": {"vacuum_step_hafnia_less_silica_eV": -1.529, "slab_gap_eV": 4.324, "highest_filled_state_shares": {"O": 0.9, "Si": 0.0, "Hf": 0.08, "Ge": 0.0, "Gd": 0.01}, "lowest_empty_state_shares": {"O": 0.25, "Si": 0.01, "Hf": 0.58, "Ge": 0.1, "Gd": 0.06}, "threshold_shift_V": 0.114, "largest_force_left_eV_per_angstrom": 0.112, "dopants": {"Gd": {"effective_coordination_number": 5.77, "oxygen_bond_angstrom": 2.34, "share_of_its_oxygens_on_Si": 0.36, "share_of_its_oxygens_on_Hf": 0.59}, "Ge": {"effective_coordination_number": 3.98, "oxygen_bond_angstrom": 1.757, "share_of_its_oxygens_on_Si": 0.29, "share_of_its_oxygens_on_Hf": 0.43}}, "Si_O_Si_bridges": 42, "oxygens_on_one_Si": 12, "O_O_bonds": 0}, "structure_from_the_learned_potentials": {"cell_angstrom": [10.5, 10.5, 29.0], "elements": "O O O O O Si Si O Si Si Si O Si Si O O O Si O Si Si O O Si Si Si O O O O O Si O O O O O O O O Si O O O Si O O O O O O O O Si O O O Si Si O Si Si Si O Si O Si O O O O O Hf O O O Hf O Hf O O O O O O O Hf O O O Hf Hf O O O O Hf O O O O O O Hf Hf O Hf O Hf O O Hf O O Hf Hf O O Hf O Hf O Hf O Hf O Hf O O Hf O Hf O O Hf O O O O O O O Hf Hf Ge O O O O Gd Ge O O O Gd Ge O O O O Ge O O Gd O Gd", "tags": "1010110000001111001011010011000100110011101000010101110010110100101101102112222212121122122122212121111111122221112221122112111222121212212112111111111111111111111111", "positions_angstrom": [[9.31, 7.428, 10.018], [6.463, 9.793, 5.213], [6.534, 7.694, 12.36], [7.145, 3.904, 5.594], [4.727, 2.042, 11.232], [9.231, 0.885, 8.923], [5.062, 9.721, 6.051], [4.737, 3.018, 6.137], [2.286, 0.317, 6.131], [1.471, 7.931, 7.4], [6.609, 5.971, 8.486], [3.157, 4.156, 7.867], [3.11, 6.728, 11.078], [8.598, 6.164, 10.727], [1.034, 8.241, 8.962], [4.734, 6.915, 10.874], [5.326, 6.929, 8.112], [5.747, 4.28, 6.329], [2.608, 8.268, 10.892], [3.699, 2.698, 7.327], [10.368, 8.643, 10.031], [3.157, 0.313, 9.967], [3.79, 0.089, 5.495], [3.113, 2.99, 14.955], [8.681, 3.822, 6.162], [6.807, 9.943, 8.48], [9.717, 10.059, 9.658], [2.402, 10.46, 12.38], [4.597, 8.189, 5.941], [6.177, 4.528, 7.88], [0.676, 4.201, 8.506], [3.742, 1.842, 9.976], [8.748, 3.639, 7.782], [8.982, 10.395, 5.274], [8.782, 6.308, 12.343], [7.074, 6.01, 10.061], [1.889, 9.407, 6.842], [8.011, 6.479, 7.766], [9.695, 2.232, 9.7], [7.589, 0.804, 8.899], [2.179, 4.294, 9.16], [4.516, 2.015, 8.546], [1.741, 2.203, 15.466], [9.978, 0.842, 7.49], [9.97, 1.032, 5.874], [5.452, 10.163, 7.59], [8.366, 7.775, 5.451], [0.403, 3.534, 13.692], [2.732, 6.909, 7.148], [2.938, 6.188, 12.602], [0.962, 0.732, 5.267], [0.086, 0.741, 13.667], [2.538, 2.968, 10.058], [3.234, 9.746, 11.188], [9.45, 2.54, 5.515], [2.49, 1.681, 7.004], [3.332, 2.546, 13.43], [7.912, 9.303, 5.792], [5.751, 8.277, 11.103], [6.488, 8.956, 9.777], [9.066, 6.73, 6.506], [4.869, 2.429, 12.808], [4.341, 6.862, 6.802], [4.889, 5.607, 5.897], [0.344, 2.157, 14.474], [9.337, 5.275, 5.824], [9.719, 3.739, 9.082], [4.761, 9.476, 11.606], [0.046, 7.358, 6.836], [2.45, 5.668, 10.009], [9.312, 4.773, 10.254], [7.828, 9.237, 7.426], [9.599, 9.379, 22.247], [1.924, 2.832, 18.695], [6.937, 4.588, 16.748], [0.212, 0.629, 21.967], [6.93, 7.628, 23.338], [5.779, 2.378, 23.777], [4.34, 2.377, 22.258], [2.971, 9.37, 23.72], [9.331, 9.545, 20.156], [0.527, 5.879, 23.783], [4.33, 4.282, 17.851], [5.78, 5.882, 23.777], [9.594, 4.106, 18.109], [9.243, 2.288, 20.168], [6.931, 4.129, 23.343], [2.97, 5.873, 23.731], [6.968, 2.512, 18.95], [0.212, 4.127, 21.97], [9.596, 2.379, 22.25], [2.975, 7.463, 19.649], [2.934, 0.627, 21.772], [5.46, 4.127, 21.961], [2.971, 2.369, 23.736], [1.467, 0.239, 18.9], [9.598, 5.879, 22.246], [4.185, 2.379, 20.13], [0.527, 2.376, 23.787], [8.96, 0.344, 17.91], [6.72, 1.557, 16.149], [3.974, 9.32, 19.983], [6.811, 9.355, 19.366], [4.984, 0.488, 15.469], [8.266, 4.148, 19.645], [8.603, 8.949, 14.256], [0.006, 9.487, 18.461], [5.461, 7.625, 21.952], [4.342, 5.875, 22.257], [2.937, 7.615, 21.771], [8.218, 2.382, 23.715], [7.908, 7.435, 19.544], [9.487, 5.922, 20.063], [4.115, 5.872, 20.23], [1.679, 7.624, 23.356], [1.678, 4.124, 23.363], [8.187, 4.129, 21.758], [9.208, 7.814, 18.074], [5.941, 2.991, 17.27], [8.187, 0.633, 21.758], [6.928, 0.629, 23.34], [2.197, 5.683, 18.656], [3.243, 0.692, 19.46], [8.218, 9.379, 23.708], [3.252, 4.108, 19.58], [9.821, 2.02, 15.757], [0.51, 2.989, 17.293], [2.935, 4.116, 21.779], [0.528, 9.376, 23.784], [4.344, 9.375, 22.249], [0.135, 8.895, 11.629], [1.68, 0.625, 23.358], [3.063, 4.601, 15.028], [0.215, 7.629, 21.962], [8.042, 0.707, 19.636], [5.78, 9.379, 23.77], [8.219, 5.882, 23.71], [1.162, 7.944, 19.055], [8.189, 7.626, 21.755], [6.694, 7.356, 17.609], [0.46, 9.566, 16.45], [5.458, 0.629, 21.956], [3.253, 5.769, 16.785], [5.416, 9.036, 17.95], [6.522, 6.228, 16.295], [9.855, 6.462, 14.851], [7.139, 6.475, 14.649], [1.933, 7.133, 16.044], [7.007, 5.669, 19.587], [8.46, 0.051, 15.747], [1.826, 8.864, 15.61], [5.456, 1.156, 13.658], [4.274, 2.414, 15.943], [5.549, 3.88, 12.997], [5.284, 5.986, 13.242], [0.853, 9.847, 12.884], [3.972, 7.573, 17.889], [3.31, 9.784, 15.56], [1.225, 8.556, 13.987], [6.211, 9.563, 16.179], [8.6, 7.246, 13.916], [1.123, 4.672, 16.541], [4.534, 0.436, 17.888], [1.112, 5.56, 14.122], [4.878, 6.272, 15.645], [0.109, 6.174, 17.95]]}, "structure_after_r2SCAN": {"cell_angstrom": [10.5, 10.5, 29.0], "elements": "O O O O O Si Si O Si Si Si O Si Si O O O Si O Si Si O O Si Si Si O O O O O Si O O O O O O O O Si O O O Si O O O O O O O O Si O O O Si Si O Si Si Si O Si O Si O O O O O Hf O O O Hf O Hf O O O O O O O Hf O O O Hf Hf O O O O Hf O O O O O O Hf Hf O Hf O Hf O O Hf O O Hf Hf O O Hf O Hf O Hf O Hf O Hf O O Hf O Hf O O Hf O O O O O O O Hf Hf Ge O O O O Gd Ge O O O Gd Ge O O O O Ge O O Gd O Gd", "tags": "1010110000001111001011010011000100110011101000010101110010110100101101102112222212121122122122212121111111122221112221122112111222121212212112111111111111111111111111", "positions_angstrom": [[9.254, 7.377, 9.919], [6.463, 9.793, 5.213], [6.612, 7.677, 12.268], [7.145, 3.904, 5.594], [4.907, 1.939, 11.074], [9.229, 0.868, 8.921], [5.062, 9.721, 6.051], [4.737, 3.018, 6.137], [2.286, 0.317, 6.131], [1.471, 7.931, 7.4], [6.609, 5.971, 8.486], [3.157, 4.156, 7.867], [3.157, 6.712, 11.007], [8.61, 6.116, 10.686], [1.028, 8.221, 8.95], [4.77, 6.93, 10.787], [5.326, 6.929, 8.112], [5.747, 4.28, 6.329], [2.613, 8.233, 10.853], [3.699, 2.698, 7.327], [10.313, 8.585, 9.962], [3.146, 0.296, 9.956], [3.79, 0.089, 5.495], [3.255, 2.797, 14.696], [8.681, 3.822, 6.162], [6.807, 9.943, 8.48], [9.698, 10.028, 9.642], [2.298, 10.403, 12.318], [4.597, 8.189, 5.941], [6.177, 4.528, 7.88], [0.676, 4.201, 8.506], [3.762, 1.81, 9.959], [8.748, 3.639, 7.782], [8.982, 10.395, 5.274], [8.924, 6.215, 12.289], [7.074, 5.941, 10.062], [1.889, 9.407, 6.842], [8.011, 6.479, 7.766], [9.718, 2.205, 9.694], [7.59, 0.81, 8.888], [2.183, 4.272, 9.155], [4.516, 2.015, 8.546], [1.872, 1.992, 15.154], [9.978, 0.842, 7.49], [9.97, 1.032, 5.874], [5.452, 10.163, 7.59], [8.366, 7.775, 5.451], [0.547, 3.355, 13.379], [2.732, 6.909, 7.148], [3.052, 6.103, 12.506], [0.962, 0.732, 5.267], [0.002, 0.574, 13.546], [2.58, 2.964, 10.074], [3.208, 9.717, 11.168], [9.45, 2.54, 5.515], [2.49, 1.681, 7.004], [3.557, 2.34, 13.198], [7.912, 9.303, 5.792], [5.763, 8.292, 11.077], [6.495, 8.971, 9.765], [9.066, 6.73, 6.506], [5.12, 2.292, 12.639], [4.341, 6.862, 6.802], [4.889, 5.607, 5.897], [0.447, 2.023, 14.222], [9.337, 5.275, 5.824], [9.728, 3.705, 9.068], [4.735, 9.448, 11.607], [0.046, 7.358, 6.836], [2.461, 5.663, 9.962], [9.319, 4.729, 10.234], [7.828, 9.237, 7.426], [9.778, 9.247, 21.839], [2.104, 2.619, 18.4], [7.094, 4.392, 16.595], [0.391, 0.497, 21.559], [7.11, 7.497, 22.93], [5.958, 2.247, 23.369], [4.519, 2.245, 21.85], [3.15, 9.238, 23.312], [9.51, 9.398, 19.785], [0.706, 5.747, 23.375], [4.469, 4.122, 17.542], [5.959, 5.75, 23.369], [9.772, 3.996, 17.755], [9.444, 2.169, 19.774], [7.111, 3.998, 22.935], [3.149, 5.742, 23.323], [7.129, 2.346, 18.674], [0.392, 3.995, 21.562], [9.776, 2.247, 21.842], [3.102, 7.311, 19.26], [3.113, 0.495, 21.364], [5.639, 3.995, 21.553], [3.15, 2.238, 23.328], [1.622, 0.077, 18.595], [9.777, 5.747, 21.838], [4.37, 2.255, 19.742], [0.707, 2.244, 23.379], [9.181, 0.257, 17.567], [6.844, 1.419, 15.923], [4.144, 9.178, 19.587], [6.991, 9.271, 19.03], [5.146, 0.315, 15.219], [8.425, 4.039, 19.259], [8.936, 8.798, 14.035], [0.171, 9.345, 18.106], [5.64, 7.493, 21.544], [4.522, 5.743, 21.849], [3.116, 7.483, 21.363], [8.398, 2.251, 23.307], [8.098, 7.316, 19.193], [9.641, 5.807, 19.67], [4.258, 5.736, 19.841], [1.859, 7.492, 22.948], [1.857, 3.992, 22.955], [8.366, 3.997, 21.35], [9.318, 7.746, 17.681], [6.039, 2.799, 17.049], [8.366, 0.501, 21.35], [7.107, 0.498, 22.932], [2.326, 5.516, 18.314], [3.385, 0.578, 19.105], [8.398, 9.248, 23.3], [3.37, 3.969, 19.245], [9.94, 1.998, 15.517], [0.648, 2.817, 17.035], [3.114, 3.985, 21.371], [0.708, 9.245, 23.376], [4.523, 9.243, 21.841], [0.076, 8.727, 11.552], [1.859, 0.493, 22.95], [3.239, 4.413, 14.725], [0.394, 7.498, 21.554], [8.223, 0.591, 19.268], [5.959, 9.247, 23.362], [8.398, 5.751, 23.302], [1.317, 7.789, 18.612], [8.369, 7.495, 21.347], [6.805, 7.216, 17.384], [0.704, 9.453, 16.138], [5.637, 0.497, 21.548], [3.408, 5.564, 16.492], [5.56, 8.898, 17.682], [6.672, 6.027, 16.125], [10.007, 6.253, 14.882], [7.32, 6.351, 14.512], [2.09, 6.926, 15.767], [7.183, 5.549, 19.273], [8.605, -0.002, 15.426], [2.036, 8.662, 15.339], [5.736, 1.018, 13.457], [4.398, 2.228, 15.702], [5.78, 3.746, 12.837], [5.427, 5.862, 13.071], [0.786, 9.659, 12.802], [4.118, 7.425, 17.54], [3.529, 9.553, 15.237], [1.36, 8.312, 13.751], [6.375, 9.416, 15.912], [8.818, 7.088, 13.875], [1.343, 4.428, 16.213], [4.683, 0.302, 17.538], [1.255, 5.382, 13.875], [5.054, 6.037, 15.414], [0.227, 6.078, 17.389]]}, "run_times": ["melt and quench of 2 cells with the learned potential PET-MAD, 64 runs (166 atoms): 2,104 to 4,694 s each on 4 vCPUs (AMD EPYC, Intel Xeon).", "r²SCAN relaxation in VASP, 128 runs (166 atoms): 551 to 18,823 s each on 16 vCPUs (AMD EPYC, Intel Xeon).", "HSE06 single point in VASP, 4 runs (166 atoms): 1,430 to 2,333 s each on 16 vCPUs (AMD EPYC, Intel Xeon)."]}